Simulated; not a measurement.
{"formula": "Rb4AgCu3F12", "space_group": "I4/mmm", "property": "relaxed structure and formation energy", "method": {"name": "r²SCAN", "program": "dft", "known_error": "On oxides and halides in our tests, it missed measured formation enthalpies by 0.07 eV per atom and volumes by 1% on average. Its competing phases and elements may have used any of our builds. Put on one zero, their energies agreed within 0.13 meV per atom in nine of ten, but about one magnetic run in fifty ended in another state."}, "notes": ["A learned potential took the relaxation's first steps, and DFT finished it. No distortion of lower symmetry was looked for, except any that an order of spins or orbitals brings, so the crystal may be unstable against one.", "The hull is built from a list of measured and predicted phases of these elements, in the same method. Most of those were relaxed by a learned potential and then loosely by DFT, which in a few left the potential's cell as it was.", "In our tests the cohesive energies of 22 transition metals missed by 0.4 eV per atom on average, and a compound carries its elements' errors in proportion.", "A label such as Cu1 counts that element's sites, in the structure's order.", "The formation energy is relative to bcc Rb, fcc Ag, fcc Cu and F₂ molecules.", "Our list of phases has no other structure of this formula, so none was compared.", "r²SCAN can choose the wrong magnetic order, or give one to a crystal that really has none."], "caution": "Some of these results are doubtful; see the notes after them.", "values": {"formation_energy_eV_per_atom": -2.312, "energy_above_hull_meV_per_atom": 5, "cohesive_energy_eV_per_atom": 3.72, "band_gap_eV": 0.46, "density_g_per_cm3": 4.95, "volume_Å3_per_atom": 14.57, "magnetic_order": "antiferromagnetic", "kind_of_order_is_decided_in_this_method": true, "net_moment_μB_per_formula_unit": 0.0, "dimensions_of_bonding": 3, "is_polar": false, "nearest_neighbours_Å": {"Cu–F": 1.86, "Ag–F": 2.18, "Rb–F": 2.94}, "neighbours": {"Rb": "12 F at 2.94 to 2.99 Å [RbF₁₂ cuboctahedron]", "Ag": "6 F (2 at 2.18 and 4 at 2.36 Å) [AgF₆ octahedron]", "Cu1": "6 F (2 at 1.91 and 4 at 1.96 Å) [CuF₆ octahedron]", "Cu2": "6 F (2 at 1.86, 2 at 2.05 and 2 at 2.25 Å) [CuF₆ octahedron, uneven bonds]", "F1": "2 Cu at 2.05 Å (180° apart) and 4 Rb at 2.98 Å", "F2 and F3": "1 Cu at 1.86 to 1.91 Å, 1 Ag at 2.18 to 2.36 Å (Cu–F–Ag 180°) and 4 Rb at 2.95 to 2.99 Å", "F4": "2 Cu at 1.96 and 2.25 Å (180° apart) and 4 Rb at 2.94 Å"}, "shortest_distances_of_other_pairs_Å": {"Rb–Ag": 3.62, "Rb–Cu": 3.62}, "lowest_mixture_of_other_formulas": [{"formula": "RbCuF3", "space_group": "I4/mcm", "share_of_atoms": 0.5, "formation_energy_eV_per_atom": -2.38, "structure_is_from": "the Materials Project"}, {"formula": "Rb2AgCuF6", "space_group": "Fm-3m", "share_of_atoms": 0.5, "formation_energy_eV_per_atom": -2.253, "structure_is_from": "OQMD"}], "energy_above_that_mixture_meV_per_atom": 5}, "structure": {"cell": {"a": 8.437, "c": 8.184}, "sites": [["Rb", "8f", 0.25, 0.25, 0.25], ["Ag", "2a", 0, 0, 0], ["Cu", "2b", 0, 0, 0.5], ["Cu", "4c", 0, 0.5, 0], ["F", "4d", 0, 0.5, 0.25], ["F", "4e", 0, 0, 0.2665], ["F", "8i", 0.2801, 0, 0], ["F", "8j", 0.2672, 0.5, 0]], "relaxed_in": "r²SCAN", "before_relaxation": {"source": "a calculated one from the Alexandria database", "space_group": "Im-3m", "cell": {"a": 8.45}, "sites": [["Rb", "8c", 0.25, 0.25, 0.25], ["Ag", "2a", 0, 0, 0], ["Cu", "6b", 0, 0.5, 0.5], ["F", "12d", 0.25, 0, 0.5], ["F", "12e", 0.2727, 0, 0]]}}, "notes_on_the_results": {"notes": ["The crystal's relaxation began in space group Im-3m with 20 atoms in the primitive cell, and didn't keep that symmetry.", "Through its 6 F, Ag shares corners with 6 Cu. Through its 6 F, each Cu shares corners with 2 Ag and 4 Cu (Cu–F–Cu 180°). That count leaves out Rb.", "Against the structure on which the magnetic orders were first compared, the lowest one's relaxation strains the crystal by up to 1.8% and shifts atoms by up to 0.14 Å.", "Whether the band gap is direct is left open, since the calculated cell, of 40 atoms, is nearly 8 copies of a smaller one, whose bands it folds together.", "Without a U, the gap in r²SCAN of a compound with moments on an open d shell can be several times too narrow."]}, "run_times": {"relaxation_and_ground_state": ["The learned potential PET-MAD, first guess at the structure, which DFT may not use (20 atoms): 12 s on 4 vCPUs (AMD EPYC).", "r²SCAN single point, 5 runs (20 atoms): from 14 s (5×5×5 k-mesh, light settings) to 31 s (108 k-points, spin-polarised, light settings) on 4 vCPUs, summing to 1.9 min.", "r²SCAN single point, 8 runs (spin-polarised): from 12 s (20 atoms, 5×5×5 k-mesh, light settings) to 87 s (40 atoms, 256 k-points) on 16 vCPUs (Intel Xeon), summing to 3.2 min.", "r²SCAN relaxation, 3 runs (spin-polarised): from 20 s (20 atoms, 6×6×6 k-mesh, 4 steps) to 78 s (40 atoms, 5×5×5 k-mesh, 7 steps) on 16 vCPUs (Intel Xeon), summing to 2.2 min.", "r²SCAN single point with band energies, 2 runs (40 atoms, 256 k-points, spin-polarised): 88 s (bands at 46 k-points) and 1.8 min (bands at 26 k-points) on 16 vCPUs (Intel Xeon).", "Together these used 2.5 vCPU-hours."]}}